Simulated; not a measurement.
{"formula": "TiCu3Zn4", "space_group": "P4/mmm", "property": "magnetic moments under pressure", "method": {"name": "r²SCAN, from cells of slightly less and more volume with the shape and atoms relaxed, at 0 K", "program": "dft", "known_error": "In our tests of r²SCAN on three strongly magnetic metals, the net moment's fall with pressure was within 12% of the measured one in two of them, but three times too small in YFe₂, and in 29 crystals whose d ln m/d ln V was 1 or more, another meta-GGA found no magnetic order in half, and typically differed by a factor of two in the rest."}, "notes": ["The remaining notes are on the crystal's structure and ground state.", "r²SCAN can give a metal moments that are too large, or that the real one lacks, and can choose the wrong order."], "values": {"log_moment_slope_with_log_volume": 1.94, "hydrostatic_bulk_modulus_GPa": 123}, "structure": {"cell": {"a": 3.952, "c": 6.791}, "sites": [["Ti", "1a", 0, 0, 0], ["Cu", "1b", 0, 0, 0.5], ["Cu", "1c", 0.5, 0.5, 0], ["Cu", "1d", 0.5, 0.5, 0.5], ["Zn", "4i", 0, 0.5, 0.2655]], "relaxed_in": "r²SCAN", "starting_structure": "a calculated one from the Alexandria database"}, "ground_state": {"method": "r²SCAN", "program": "dft", "energy_above_hull_meV_per_atom": 57, "magnetic_order": "antiferromagnetic"}, "notes_on_the_results": {"notes": ["With 2% less and more volume (steps of 0.02 in ln V), and the shape and atoms relaxed, in the same magnetic order, the pressure changes by +2.58 and −2.35 GPa, which is a bulk modulus of 123 GPa. Each 1% of volume changes a by 0.31% and c by 0.37%.", "The integral of the spin density's size, which is 0.17 μB per atom, changes by −4.14% when squeezed and by +3.63% when stretched, so d ln m/d ln V is 1.94."]}, "run_times": {"this_property": ["r²SCAN relaxation in a fixed cell, 7 runs (16 atoms, 486 k-points, spin-polarised): from 20 s (1 step) to 79 s (3 steps) on 16 vCPUs, summing to 3.9 min."]}}